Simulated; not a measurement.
{"formula": "Li3BN2", "space_group": "P2_1/c", "property": "band gap under pressure", "method": {"name": "r²SCAN, from cells of slightly less and more volume with the shape and atoms relaxed, at 0 K", "program": "dft", "known_error": "In our tests of r²SCAN on nine mostly stiff crystals without moments, the gap's dE/d ln V was on average 1.0 eV from the measured one and its dE/dP 7 meV per GPa, though a soft crystal's error per GPa can be many times that."}, "notes": ["The remaining notes are on the crystal's structure and ground state.", "The gap in r²SCAN is typically 20 to 30% too narrow, by our tests."], "caution": "Some of these results are doubtful; see the notes after them.", "structure": {"cell": {"a": 5.105, "b": 7.039, "c": 6.722, "beta": 112.85}, "sites": [["Li", "4e", 0.2428, 0.2078, 0.3136], ["Li", "4e", 0.2487, 0.5126, 0.1247], ["Li", "4e", 0.2503, 0.5167, 0.5012], ["B", "4e", 0.2851, 0.6803, 0.8239], ["N", "4e", 0.0652, 0.5618, 0.7813], ["N", "4e", 0.4938, 0.2032, 0.1338]], "relaxed_in": "r²SCAN", "starting_structure": "a calculated one from the Materials Project"}, "values": {"gap_slope_with_pressure_meV_per_GPa": null, "gap_slope_with_log_volume_eV": null, "least_direct_gap_slope_with_log_volume_eV": -0.69, "hydrostatic_bulk_modulus_GPa": 63.9}, "ground_state": {"method": "r²SCAN", "program": "dft", "energy_above_hull_meV_per_atom": 0, "band_gap_eV": 4.0, "magnetic_order": "none"}, "notes_on_the_results": {"notes": ["With 2% less and more volume (steps of 0.02 in ln V), and the shape and atoms relaxed, the pressure changes by +1.34 and −1.22 GPa, which is a bulk modulus of 63.9 GPa. Each 1% of volume changes a by 0.15%, b by 0.52% and c by 0.29%, and the angles too.", "The r²SCAN gap changes by +52 meV when squeezed and by −78 meV when stretched. Those make no single slope, as the bottom of the conduction bands moves to another k-point when squeezed. The squeezed side alone gives a dE/d ln V of −2.62 eV and the stretched side −3.89, and neither counts as a result.", "The least direct gap changes by +16 meV when squeezed and by −12 meV when stretched, so its dE/d ln V is −0.69 eV and its dE/dP is 10.8 meV per GPa.", "A slope of under 1 eV in the volume is within the method's error, so even its sign is unsure."]}, "run_times": {"this_property": ["r²SCAN relaxation in a fixed cell, 9 runs (24 atoms, 162 k-points): from 9 s to 20 s (both of those: 4 steps) on 16 vCPUs (AMD EPYC), summing to 1.9 min.", "r²SCAN single point with band energies, 3 runs (24 atoms, 48 k-points): from 5 s to 8 s (both of those: bands at 52 k-points) on 16 vCPUs (AMD EPYC), summing to 19 s.", "Together these used 35 vCPU-minutes."]}}